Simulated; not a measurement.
{"compound": "Ru(C5H4Me)(CO)2Cl", "formula": "C8H7ClO2Ru", "g_per_mol": 271.7, "ligands_with_charges_guessed_from_their_bond_lengths": {"C5H4Me": "Cc1cc[cH-]c1, bound by 5 C", "CO": "[C-]#[O+], bound by 1 C", "Cl": "[Cl-], bound by 1 Cl"}, "crystal": "The start is a measured structure (at 150 K, Fuller et al., 2012, doi:10.1039/c1ce05439b; COD 7206910). As it's used here, it's in P2_1/c and is made of molecules, with 4 C8H7ClO2Ru in a primitive cell.", "method": "Plane-wave PAW DFT in VASP 6.6.1, at 520 eV, without spin–orbit coupling. rev-vdW-DF2 relaxed the crystal, with its cell and in its starting symmetry unless a mode at Γ proved clearly unstable, and the free molecule. r²SCAN-D4, r²SCAN+rVV10 and, in all but the dearest crystals, PBE0-D4 are single points on those structures. The compound is taken to stay this crystal and to evaporate whole: melting, other crystal forms, the loss of a ligand and decomposition weren't calculated, so a value doesn't show that it can be sublimed. Each molecule is in a cube that keeps it over 9 Å from its images, with a dipole correction. The crystal's k-mesh is 2×2×2 for its energies, in a primitive cell of 8.4×9.9×11.6 Å. PBE0's exact exchange is cut off at 7 Å in both phases. No larger or smaller molecule was tried in the vapour. Every method shares rev-vdW-DF2's harmonic vibrations. The crystal has no thermal expansion or disorder, which overstates the entropy of sublimation and the pressure. The gas is ideal, with one conformer and any mirror image. Above its melting point the real pressure is the liquid's, which is lower. The vibrations come from finite differences, of 0.015 Å in the gas and 0.015 Å in the crystal, in a cell of 152 atoms at one k-point, with Phonopy and no dipole–dipole correction. Imaginary modes count as real, and none as under 8 cm⁻¹. By our own approximation, each group that can turn has a weak further spring, so that its entropy tends to a free rotor's and doesn't grow without limit.", "known_errors": ["In a check against measurements, rev-vdW-DF2 met our marks for enthalpies and temperatures, but missed our mark for changes between like compounds. They're mostly halides, carbonyls, cyclopentadienyls and β-diketonates, with no amide or alkoxide. Some vibrations, single points and gases' shapes were redone after its first scores.", "On 69 measured crystals the enthalpy's mean error was 13% in rev-vdW-DF2, 13% in r²SCAN-D4, 19% in r²SCAN+rVV10 and 11% in PBE0-D4, with biases of +8%, +3%, +17% and +3%. Part of that is the measurements', as two of one compound differ by 13% on average, in the 39 that have several. In rev-vdW-DF2 the change between 92 like pairs was off by 14 kJ/mol (81% of its mean size), with the right sign in 40 of the 53 changes of 10 kJ/mol or more.", "On 29, the kelvins at which a measured pressure is reached were off by 8%, 12%, 8% and 12%, in that order of methods, and the pressures by a mean 1.0, 1.6, 1.0 and 1.7 powers of ten. For the 16 metal-organics, hypothetical packings included, log10 of the calculated pressure over the measured one averaged +1.2, +1.9, +0.1 and +2.4, and 9 M(acac)3's entropies of sublimation were 12 to 20% too high, which r²SCAN+rVV10's high enthalpies offset.", "Hypothetical packings were off by 24% in 25 enthalpies and 15% in 6 temperatures, in rev-vdW-DF2. The worst temperature, ZrBr4's, was off by -44%.", "A second DFT program, our DFT code, repeated 44 early crystals' static energies on the same structures. It differed by a mean 1.5% in r²SCAN+rVV10, but was always lower in rev-vdW-DF2: by 4 to 7% for compounds with carbon, and by up to 18% for halides.", "In small crystals, 680 eV (six tested) or finer grids (five) moved the static energies by 0.6% at most. Another 3 Å on the least vacuum and the mesh's least repeat (eleven) moved them by up to 0.3%, or 2% in SbI3. A larger cell for the vibrations moved six crystals' entropies by up to 1.6%, and their lowest optical modes by up to 7%, but in 39 whose first cell had forces of over 0.04 eV/Å it moved the entropy by up to 6%, and in 17 of those a low mode by 10 to 58%. ", "For a random 30 early molecules of over 35 atoms, a longer search of the gas's shapes, from another seed, gained at most 0.6 kJ/mol (0.3% of the static energy). "], "spin": {"net_unpaired_electrons": "0", "about": "No other spin of the crystal's own molecule was calculated."}, "sublimation": [{"change": "Ru(C5H4Me)(CO)2Cl, crystal → Ru(C5H4Me)(CO)2Cl, gas", "static_energy_kJ_per_mol": {"rev-vdW-DF2": 103.3, "r²SCAN-D4": 96.8, "r²SCAN+rVV10": 108.3, "PBE0-D4": 97.9, "range": "11.5 kJ/mol, 11% of their mean size"}, "enthalpy_at_298_K_kJ_per_mol": {"rev-vdW-DF2": 98.0, "r²SCAN-D4": 91.6, "r²SCAN+rVV10": 103.0, "PBE0-D4": 92.6, "range": "11.4 kJ/mol, 12% of their mean size"}, "entropy_at_298_K_and_1_bar_J_per_mol_K": 201, "zero_point_change_kJ_per_mol": -2.9}], "vapour_pressure_over_the_crystal": {"°C": [25, 50, 100, 150], "log10_Pa": {"r²SCAN-D4": [-0.6, 0.7, 2.6, 4.1], "r²SCAN+rVV10": [-2.6, -1.2, 1.0, 2.7], "PBE0-D4": [-0.7, 0.5, 2.5, 4.0]}, "K_at_which_it_is_133_Pa_(1_Torr)": {"rev-vdW-DF2": 384, "r²SCAN-D4": 358, "r²SCAN+rVV10": 404, "PBE0-D4": 362, "range": "46 K, 12% of their mean size"}}, "parts_of_the_first_static_energy_kJ_per_mol": {"parting_the_rigid_molecules_in_rev-vdW-DF2": 104.6, "their_relaxing_in_the_gas_in_rev-vdW-DF2": -1.4, "the_D4_term_of_r²SCAN-D4": 44.4, "the_D4_term_of_PBE0-D4": 76.3}, "in_rev-vdW-DF2": {"mean_bonds_Å": {"measured": {"Ru–Cl": 2.406, "Ru–C": 2.138}, "relaxed_crystal": {"Ru–Cl": 2.413, "Ru–C": 2.148}, "gas": {"Ru–Cl": 2.39, "Ru–C": 2.15}}, "crystal": {"density_g_per_cm3": 1.965, "short_contacts_between_molecules_Å": {"Cl···H": 2.57, "O···H": 2.36, "Cl···C": 3.51}, "lowest_optical_modes_at_Γ_cm-1": "19 22 24 31 38 38 46 48 49 50 51 51", "space_group": "P2_1/c", "hall_symbol": "-P 2ybc", "cell_Å_and_degrees": [8.407, 9.878, 12.103, 90.0, 113.963, 90.0], "fractional_sites": "Ru 0.2741 0.2056 0.0084; Cl 0.2117 0.0084 0.8801; O 0.4689 0.0423 0.2359; O 0.5986 0.2791 0.9705; C 0.3975 0.1025 0.1465; C 0.4763 0.2447 0.9855; C 0.8485 0.1990 0.8034; C 0.1601 0.3429 0.1009; C 0.2065 0.4199 0.0183; C 0.0244 0.2500 0.0314; C 0.0984 0.3753 0.8976; C 0.9849 0.2719 0.9059; H 0.8408 0.0925 0.8269; H 0.8726 0.2039 0.7208; H 0.7210 0.2462 0.7842; H 0.2146 0.3568 0.1987; H 0.3027 0.5005 0.0427; H 0.9581 0.1770 0.0657; H 0.0969 0.4166 0.8137"}, "gas": {"Ru(C5H4Me)(CO)2Cl": {"search": "The learned potential OrbMol-v2 relaxed 24 shaken starts, with any groups turned, and no other isomer tried. DFT relaxed the shape that it has in the crystal's start, and the potential's lowest. They ended within 0.3 kJ/mol. One ring was then turned halfway to its next atom and it was relaxed again, which gained under 0.3 kJ/mol, if anything.", "ligand_atoms_at_bonding_distance": "Ru has 7 C and 1 Cl", "dipole_D": 6.17, "symmetry_within_0.3_Å": {"symmetry_number": 1}, "lowest_modes_cm-1": "25 68 76 83 86 114 130 191 310 316 337 365", "structure_Å": "Ru -0.002 -0.226 0.092; Cl 0.053 1.798 1.361; O 2.183 -1.464 1.787; O -2.153 -1.400 1.873; C 1.334 -0.972 1.165; C -1.315 -0.933 1.217; C 0.001 2.561 -1.892; C 0.662 -1.150 -1.808; C -0.766 -1.129 -1.780; C 1.122 0.214 -1.840; C -1.187 0.248 -1.794; C -0.021 1.072 -1.845; H -0.015 2.892 -2.944; H 0.904 2.961 -1.414; H -0.872 2.987 -1.379; H 1.288 -2.039 -1.829; H -1.418 -1.999 -1.775; H 2.158 0.542 -1.874; H -2.214 0.607 -1.787"}}}, "run_times": ["r²SCAN single point on a molecule, to choose its spin, in VASP (19 atoms): 65 s on 16 vCPUs (AMD EPYC).", "rev-vdW-DF2 relaxation of a crystal and its cell in VASP (76 atoms): 1,084 s on 16 vCPUs (AMD EPYC).", "rev-vdW-DF2 force constants of a crystal by finite differences in VASP, 2 runs (152 atoms): 4,827 to 5,425 s each on 16 vCPUs (AMD EPYC).", "phonons and free energies from the force constants, in Phonopy (76 atoms): 2 s on 4 vCPUs (AMD EPYC).", "single points on a crystal, up to r²SCAN+rVV10, in VASP (76 atoms): 278 s on 16 vCPUs (Intel Xeon).", "single points on a crystal, up to PBE0, in VASP (76 atoms): 2,711 s on 16 vCPUs (AMD EPYC).", "rev-vdW-DF2 single point on a molecule in its crystal's shape, in VASP (19 atoms): 69 s on 16 vCPUs (AMD EPYC).", "a search of a molecule's shapes, with the learned potential OrbMol-v2 (19 atoms): 61 s on 8 vCPUs (AMD EPYC).", "rev-vdW-DF2 relaxation of a molecule in VASP, 3 runs (19 atoms): 753 to 863 s each on 16 vCPUs (AMD EPYC).", "rev-vdW-DF2 force constants of a molecule by finite differences in VASP (19 atoms): 2,505 s on 16 vCPUs (AMD EPYC).", "single points on a molecule, up to r²SCAN+rVV10, in VASP (19 atoms): 186 s on 16 vCPUs (Intel Xeon).", "single points on a molecule, up to PBE0, in VASP (19 atoms): 137 s on 16 vCPUs (AMD EPYC)."]}